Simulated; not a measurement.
{"formula": "TiNbMo4", "space_group": "Cmmm", "property": "orbital make-up of the electronic states", "method": {"name": "r²SCAN, with Löwdin's projections of the states", "program": "our DFT code", "known_error": "In our tests on 61 crystals, our DFT code and VASP agreed within 0.05 eV on a centre and 1 point on a share nine times in ten, but another choice of orbitals often changes a share by 10 to 60% of itself, and typically moves a centre by 0.1 eV, or by 0.3 for an early metal's d and 0.7 for a metal's p."}, "notes": ["Our DFT code projects the states on free atoms' orbitals, made orthogonal by Löwdin's method, and our own script averages over energy, so counts and shares are approximate.", "A shell's centre is the mean energy of the middle 80% of its filled states, over all its element's atoms, and its marks are the means around their 10% and 90% points. Its count includes its share of the bonds, so a formally empty shell has one too.", "Energies are from the Fermi level, and states are counted down to −17 eV. A shell may have gaps between its marks, so its centre is a mean and needn't be a level. Weight in a distant band can pull a mark far out, and the centre too.", "Densities of states are of both spins, and are converged to about 5%, except beside narrow peaks and in dips. Those at the Fermi level are averaged over about 0.1 eV, so beside a steep edge they take in its tail.", "The rest of the states lies in shells that aren't named, such as most elements' outer s, or in no orbital, as between the atoms. Most metals' empty p shells aren't projected on, so their neighbours' counts and shares take in part of that weight."], "structure": {"cell": {"a": 4.473, "b": 9.609, "c": 4.469}, "sites": [["Ti", "2a", 0, 0, 0], ["Nb", "2c", 0.5, 0, 0.5], ["Mo", "4i", 0, 0.3268, 0], ["Mo", "4j", 0, 0.171, 0.5]], "relaxed_in": "r²SCAN", "starting_structure": "a calculated one from the Alexandria database"}, "values": {"filled_shells": {"Ti 3d": {"electrons_per_atom": 2.8, "centre_eV": -1.62, "lower_mark_eV": -3.5, "upper_mark_eV": -0.4}, "Nb 4d": {"electrons_per_atom": 4.2, "centre_eV": -2.21, "lower_mark_eV": -3.9, "upper_mark_eV": -0.6}, "Mo 4d": {"electrons_per_atom": 5.2, "centre_eV": -2.24, "lower_mark_eV": -4.0, "upper_mark_eV": -0.6}}, "states_at_the_fermi_level_per_eV_per_atom": 0.54, "mean_states_per_eV_per_atom_in_ranges_from_the_fermi_level": {"−1.5 to 0 eV": 1.16, "−0.3 to 0 eV": 0.65, "0 to 0.3 eV": 0.5, "0 to 1.5 eV": 0.57}, "shares_at_the_fermi_level_percent": {"Mo 4d": 47, "Ti 3d": 20, "Nb 4d": 13, "the rest": 20}, "states_at_the_fermi_level_per_eV_per_atom_of_its_element": {"Ti 3d": 0.64, "Nb 4d": 0.44, "Mo 4d": 0.39}}, "ground_state": {"method": "r²SCAN", "program": "our DFT code", "energy_above_hull_meV_per_atom": 0, "magnetic_order": "none"}, "notes_on_the_results": {"notes": ["Within 1.5 eV of the Fermi level the density of states, per eV and atom and averaged over about 0.1 eV, is highest (1.64) at −0.75 eV. It stays above half of that from −2.73 to −0.28 eV, which reaches beyond those 1.5 eV. Within 1.5 eV of the Fermi level it is lowest (0.44) at +0.50 eV."]}, "run_times": {"this_property": ["Our DFT code, r²SCAN single point with density of states (6 atoms, 648 k-points, 3,840-point k-mesh for the density of states): 13 s on 16 vCPUs (AMD EPYC)."]}}